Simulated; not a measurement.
{"formula": "Ba2DySbO6", "space_group": "Fm-3m", "property": "point defect", "of": {"defect": "Mg on Dy's site"}, "method": {"name": "HSE06 supercell at one k-point, with the atoms held where r²SCAN left them after a search in PBEsol, and corrected for its size", "program": "VASP 6.6.1, with our DFT code for the band gap and the permittivities, and pydefect 0.10.1 for the correction", "known_error": "Only two deep acceptors' levels were checked, which were 0.06 and 0.13 eV deeper than measured; it binds localised holes less deeply than our study in r²SCAN, by up to 2 eV in the widest gaps."}, "notes": ["This Mg has no valence electron left to give once the defect's charge is −1, so at +1 the further holes are on the host's atoms. Only the nearest neighbours are listed, so longer bonds may be left out.", "The remaining notes are on the crystal's structure and ground state.", "Dy is calculated as trivalent, with its 4f electrons held in the core, so their moment and levels are left out. Its PAW file is pslibrary's, regenerated with an added f projector that was set by agreement with VASP.", "The gap in r²SCAN is usually too narrow, but the 4f levels that are left out, above all Pr's and Tb's, can really lie inside a wide gap, and make the real one narrower still.", "The ground state's values with spin–orbit coupling are our DFT code's without it, plus the changes that VASP finds in r²SCAN, since our DFT code can't add it with our PAW files that hold 4f electrons in the core."], "caution": "Some of these results are doubtful; see the notes after them.", "values": {"host_band_gap_eV": 5.64, "stable_charges": null, "transition_levels": [{"charges": "+2/+1", "above_valence_band_eV": null, "below_conduction_band_eV": null}, {"charges": "+1/-1", "above_valence_band_eV": null, "below_conduction_band_eV": null}]}, "structure": {"cell": {"a": 8.434}, "sites": [["Ba", "8c", 0.25, 0.25, 0.25], ["Dy", "4a", 0, 0, 0], ["Sb", "4b", 0.5, 0.5, 0.5], ["O", "24e", 0.2639, 0, 0]], "relaxed_in": "r²SCAN", "starting_structure": "a measured one from the Crystallography Open Database"}, "ground_state": {"method": "r²SCAN", "program": "our DFT code", "energy_above_hull_meV_per_atom": 0, "magnetic_order_without_4f_moments": "none"}, "notes_on_the_results": {"notes": ["Charges from +3 to −1 were calculated, in a supercell of 60 atoms whose images lie 10.3 Å apart. There, at one mean-value k-point, away from Γ, VASP relaxed 16 defect structures with PBEsol, and then, with r²SCAN, the best at each charge that the defect held. A relaxation stops, often at its first step in the second functional, once it is predicted to gain under 4 meV more in the first or 8 meV in the second, and that gain is counted. One that runs out of steps may have up to 50 meV left. The size correction (after Kumagai and Oba) uses a static permittivity of 22.", "VASP then ran HSE06 on four of the defect's structures and on the perfect cell, with the atoms held. Those are the states that were stable in r²SCAN or might become so, and the hybrid hasn't tested any other charge. The valence-band top is the perfect cell's highest level, moved by r²SCAN's step from its k-point to the true top, and the gap of 5.6 eV is HSE06's by our DFT code. These values leave out spin–orbit coupling, which hardly changes the ground state's gap. The 4f electrons of Dy are held in the core, so any band edge, level or trapping that they would bring is left out.", "The study in r²SCAN has these doubts. The closed shell at a charge of +1 came out unstable beside a stable open one, from whose structure it wasn't started. So a lower form or spin of it may have been missed, and its energy and levels aren't settled. By this method a hole also traps itself in the perfect crystal, by 0.37 eV, so no more than the rest of its depth binds it to the defect. The hybrid ran only on its structures, so a level beside a charge of +1 isn't settled here either.", "As the Fermi level rises through the gap, the defect's charge seems to go from +2 to +1, then −1. (+2/+1) isn't settled, and came out 0.64 eV above the valence-band top and 4.99 eV below the conduction-band bottom. (+1/−1) isn't settled: at a charge of 0, the study in r²SCAN, with self-interaction taken out, traps its hole, and the hybrid binds it less than that study does, and by under 0.6 eV if at all, on a structure from that study. Whatever that state's energy, the charges +1 and −1 cross 0.70 eV above the valence-band top and 4.94 eV below the conduction-band bottom, so the acceptor level is at least that deep. The charge of +1 may not be stable at all, since the state at a charge of 0 may lie lower.", "Counting from the valence-band top, the study from r²SCAN's energies, in the same gap, has (+2/0) at 0.59 eV; (0/−1) at 0.84 eV. That study's energy at a charge of 0 isn't plain r²SCAN's, whose self-interaction tends to spread a carrier. The trapped hole's energy is taken from its orbital, as calculated in the same structure without that carrier. Not all of that study's levels are settled.", "At a charge of −1, it has 6 O at 2.18 Å, where Dy had 6 O at 2.23 Å. At a charge of +1, it has 6 O at 1.99 to 2.28 Å, where Dy had 6 O at 2.23 Å, and lies 0.3 Å off the site, and one O atom has moved 1.6 Å off its site, and two O have formed a bond of 1.53 Å. At a charge of +2, with one unpaired electron and 79% of the atoms' spin on two O, it has 6 O at 1.93 to 2.35 Å, where Dy had 6 O at 2.23 Å, and lies 0.4 Å off the site, and one O atom has moved 1.7 Å off its site, and two O have formed a bond of 1.41 Å.", "At a charge of +2, HSE06 leaves a force of 2.5 eV/Å, net of any in the perfect cell, on an atom, so that state might gain up to some tenths of an eV by relaxing. With self-interaction taken out, the study in r²SCAN traps a hole 0.84 eV from the valence-band top, at a charge of 0. Methods can differ by half an eV or more on such a carrier, even on one structure.", "These further numbers aren't settled. A state at a charge of 0 isn't counted, since a carrier is bound less than in r²SCAN with its self-interaction taken out. If it is counted, then by HSE06's own states, at +2, +1, 0 and −1, the metastable (0/−1) lies 0.47 eV above the valence-band top.", "HSE06 often makes so wide a gap too narrow, by a few tenths of an eV or, in the widest, by over 2 eV, so levels may lie further from one edge or both than is given, and one just inside the true gap may be missed."]}, "run_times": {"this_property": ["Our DFT code, r²SCAN single point (10 atoms, 4×4×4 k-mesh): 7 s on 4 vCPUs (Intel Xeon Platinum 8488C).", "Our DFT code, HSE06 single point with band energies (10 atoms, 4×4×4 k-mesh, bands at 1 k-point): 17 s on 16 vCPUs (Intel Xeon).", "Our DFT code, r²SCAN single point with band energies (10 atoms, 5×5×5 k-mesh, bands at 4 k-points): 6 s on 4 vCPUs (Intel Xeon).", "Our DFT code, r²SCAN DFPT Γ-point phonons, permittivity and Born charges with their ground state (10 atoms, 4×4×4 k-mesh, 4×4×4 k-mesh for the field's response in a reduced basis, 8×8×8 k-mesh for the sum of the electric susceptibility): 5.1 min on 4 vCPUs (Intel Xeon 6975P-C).", "pydefect, finite-size charge corrections, 24 runs: 2 to 4 s each on 4 vCPUs (AMD EPYC), summing to 57 s.", "Its runs, timed or not, include those on the perfect crystal, and the semilocal search for the defect's structures."]}}